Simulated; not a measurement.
{"formula": "Hf3NbSe8", "space_group": "R-3m", "property": "orbital make-up of the electronic states", "method": {"name": "r²SCAN+rVV10, with Löwdin's projections of the states", "program": "our DFT code", "known_error": "In our tests on 61 crystals, our DFT code and VASP agreed within 0.05 eV on a centre and 1 point on a share nine times in ten, but another choice of orbitals often changes a share by 10 to 60% of itself, and typically moves a centre by 0.1 eV, or by 0.3 for an early metal's d and 0.7 for a metal's p."}, "notes": ["Our DFT code projects the states on free atoms' orbitals, made orthogonal by Löwdin's method, and our own script averages over energy, so counts and shares are approximate.", "A shell's centre is the mean energy of the middle 80% of its filled states, over all its element's atoms, and its marks are the means around their 10% and 90% points. Its count includes its share of the bonds, so a formally empty shell has one too.", "Energies are from the Fermi level, and states are counted down to −17 eV. A shell may have gaps between its marks, so its centre is a mean and needn't be a level. Weight in a distant band can pull a mark far out, and the centre too.", "Densities of states are of both spins, and are converged to about 5%, except beside narrow peaks and in dips. Those at the Fermi level are averaged over about 0.1 eV, so beside a steep edge they take in its tail.", "The rest of the states lies in shells that aren't named, such as most elements' outer s, or in no orbital, as between the atoms. Most metals' empty p shells aren't projected on, so their neighbours' counts and shares take in part of that weight.", "These states are calculated without spin–orbit coupling, which would split Hf 5d and Se 4p."], "caution": "The crystal's structure or ground state is in some doubt; see the notes after the results.", "values": {"filled_shells": {"Hf 5d": {"electrons_per_atom": 2.7, "centre_eV": null, "lower_mark_eV": null, "upper_mark_eV": -2.0}, "Nb 4d": {"electrons_per_atom": 3.9, "centre_eV": null, "lower_mark_eV": null, "upper_mark_eV": -0.5}, "Se 4p": {"electrons_per_atom": 4.4, "centre_eV": -3.19, "lower_mark_eV": -4.9, "upper_mark_eV": -1.6}}, "states_at_the_fermi_level_per_eV_per_atom": 0.19, "mean_states_per_eV_per_atom_in_ranges_from_the_fermi_level": {"−1.5 to 0 eV": 0.23, "−0.3 to 0 eV": 0.23, "0 to 0.3 eV": 0.31, "0 to 1.5 eV": 0.43}, "shares_at_the_fermi_level_percent": {"Nb 4d": 50, "Se 4p": 28, "Hf 5d": 18, "the rest": 5}, "states_at_the_fermi_level_per_eV_per_atom_of_its_element": {"Hf 5d": 0.14, "Nb 4d": 1.13, "Se 4p": 0.08}}, "structure": {"cell": {"a": 7.393, "c": 19.049}, "sites": [["Hf", "9d", 0.5, 0, 0.5], ["Nb", "3b", 0, 0, 0.5], ["Se", "6c", 0, 0, 0.2498], ["Se", "18h", 0.1644, 0.8356, 0.5827]], "relaxed_in": "r²SCAN+rVV10", "starting_structure": "a calculated one from the Alexandria database"}, "ground_state": {"method": "r²SCAN+rVV10", "program": "our DFT code", "energy_above_hull_meV_per_atom": 51, "magnetic_order": "antiferromagnetic"}, "notes_on_the_results": {"notes": ["Part of Hf 5d lies far down, among the s bands, which pull its lower mark down to −11.2 eV, and can pull its centre too, which comes out at −4.07 eV, so neither is given as a value.", "Part of Nb 4d lies far down, among the s bands, which pull its lower mark down to −8.4 eV, and can pull its centre too, which comes out at −3.41 eV, so neither is given as a value.", "Within 1.5 eV of the Fermi level the density of states, per eV and atom and averaged over about 0.1 eV, is highest (0.63) at +1.05 eV. Within 1.5 eV of the Fermi level it is lowest (0.036) at −0.50 eV.", "The remaining notes are on the crystal's structure and ground state.", "The crystal's relaxation began in space group C2/m with 12 atoms in the primitive cell, and ended within 0.03 Å of the higher symmetry of space group R-3m.", "DFT often gives a metal weak moments that the real one lacks, so this one's may not be real."]}, "run_times": {"this_property": ["Our DFT code, r²SCAN+rVV10 single point with density of states (24 atoms, 6×6×6 k-mesh, 11×11×11 k-mesh for the density of states, spin-polarised): 8.5 min on 16 vCPUs (Intel Xeon)."]}}